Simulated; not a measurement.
{"formula": "Zn4P6N12Se", "space_group": "I-43m", "property": "piezoelectric response", "method": {"name": "r²SCAN, from the Berry phases and stresses of strained cells, the Born charges and the vibrations at Γ, at 0 K", "program": "dft", "known_error": "In our tests of r²SCAN on three crystals like wurtzite, d₃₃ was 2 to 20% from the measured one, and a soft crystal's coefficients, or those whose electrons' and atoms' parts largely cancel, can be much further off."}, "notes": ["The coefficients are the independent ones of one domain, in Voigt's notation, with x along a and y in the plane of a and b. e is for a held strain, and d for a free crystal.", "The remaining notes are on the crystal's structure and ground state.", "The gap in r²SCAN is typically 20 to 30% too narrow, by our tests."], "caution": "Some of these results are doubtful; see the notes after them.", "structure": {"cell": {"a": 8.225}, "sites": [["Zn", "8c", 0.1716, 0.1716, 0.1716], ["P", "12d", 0.25, 0.5, 0], ["N", "24g", 0.141, 0.141, 0.4128], ["Se", "2a", 0, 0, 0]], "relaxed_in": "r²SCAN", "starting_structure": "a calculated one from the Open Quantum Materials Database"}, "values": {"largest_longitudinal_e_C_per_m2": 0.14, "largest_longitudinal_d_pC_per_N": 0.7, "largest_shear_d_pC_per_N": 1.2, "size_of_hydrostatic_d_pC_per_N": 0.0, "largest_longitudinal_g_mV_m_per_N": 9.7, "largest_thickness_coupling_k2_percent": 0.1, "largest_shear_thickness_coupling_k2_percent": 0.2, "largest_clamped_film_e31f_C_per_m2": 0.12, "largest_harvesting_figure_GPa": 0.2, "e_C_per_m2": {"e14": 0.12}, "d_pC_per_N": {"d14": 1.2}, "elastic_constants_GPa": {"C11": 254, "C12": 122, "C44": 102}}, "ground_state": {"method": "r²SCAN", "program": "dft", "energy_above_hull_meV_per_atom": 0, "magnetic_order": "none"}, "notes_on_the_results": {"notes": ["The longitudinal e is largest in size along [111], at +0.14 C/m². Of that, −0.37 comes from the electrons with the atoms held, and +0.51 from the atoms' shifts, to which the vibration at 1027 cm⁻¹ (83% N and 17% P, by kinetic energy) gives +0.57.", "A plate's most nearly longitudinal thickness vibration has a coupling k² of up to 0.1%, with the plate's normal along [111]. Along it, the static permittivity with the cell held is 8.2, and the stiffness against stretching is 302 GPa. A shear thickness vibration's k² is up to 0.2%, with the normal along [110].", "In a film that its substrate holds in the plane, the transverse coefficient e₃₁,f, which is the charge on its faces for a stretch in the plane, is up to 0.12 C/m² in size, with the film's normal along [001]. The harvesting figure e₃₁,f²/ε is up to 0.2 GPa, with the normal along [001], where the film's relative permittivity is 8.2.", "In size, the largest longitudinal d is 0.7 pC/N, along [111]. The largest voltage coefficient g of a plate with electrodes on its faces, which is d over the free crystal's permittivity, both along its normal, is 9.7 mV m/N, along [111]. The largest shear coefficient of any cut is 1.2 pC/N in size, with the field along [001], and the shear in the plane normal to the field. The crystal isn't polar, so an equal pressure on all sides gives no polarisation.", "The electrons' and the atoms' parts largely cancel, so e and the figures that follow from it are rough."]}, "run_times": {"this_property": ["r²SCAN DFPT Γ-point phonons, permittivity and Born charges with their ground state (23 atoms, 32 k-points, 160-point k-mesh for the field's response in a reduced basis): 7.8 min on 16 vCPUs (Intel Xeon).", "r²SCAN single point with Berry-phase polarisation, 3 runs (23 atoms, 4×4×4 k-mesh): 28 to 46 s each on 4 vCPUs (AMD EPYC), summing to 2.0 min.", "Together these used 2.2 vCPU-hours."]}}